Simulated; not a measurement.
{"material": "amorphous LaScO₃ on 4H-SiC", "family": "amorphous insulators on GaN and silicon carbide", "design": {"channel": "4H-SiC", "host": "La", "guest": "Sc", "share": 0.5, "nitrogen": 0}, "what": "one cell of amorphous LaScO₃", "formula": "La20Sc20O60", "method": "Quenched from the melt with the learned potential PET-MAD, which also gave the vibrations, and relaxed with its cell in r²SCAN (our DFT code). The gap with vibrations is from one snapshot, so its difference from the gap at rest is noisy. A gap is at Γ. It passes over one filled level for every 20 anions, and up to as many empty ones that are spread over fewer than ten atoms. The optical permittivity is from r²SCAN in VASP.", "check_against_measurements": {"summary": "Barriers for holes were compared with 18 photoemission values from three groups, mostly of simple oxides on GaN. A change of insulator within one group's values was 0.63 eV off, against 1.03 eV for predicting no change, but among the metal oxides alone it was hardly better than predicting no change. Barriers for electrons failed the same check (1.6 eV off, no better than no change), and oxynitrides, the interface's own dipole and the other properties are unchecked.", "properties": {"barrier for holes": {"bar": "missed, with an error in a change of 0.63 eV, where 0.5 was allowed and predicting no change gives 1.03", "least_change_taken_as_resolved": "0.65 eV"}}, "failed": {"barrier for electrons": "an error in a change of 1.63 eV, against a bar of 0.50 and 1.60 for predicting no change"}}, "known_limit": "Against 12 measured cases on GaN and SiC, ten of this method's conduction edges were within about 0.8 eV, as often high as low. MgO's was about 3 eV too low, and that of an oxide of Al and Ti 1.5 eV too high. So a change in the barrier for electrons between insulators was no better than predicting none.", "caveats": ["By our own rule, a cell is partly crystallised if its cations' strongest Bragg peak is over half a perfect crystal's. Glassy ones have 0.15 to 0.4 of it, and some lie between.", "The hybrid's gaps of these glasses can miss those of real films by about 2 eV either way. Silica's is 9.9 eV against a measured 8.9 (Afanas'ev and Stesmans, 2000), and MgO's barriers on GaN are 2.3 eV for holes and 0.1 for electrons, against a measured 1.2 and 2.8 (Supardan and colleagues, 2019)."], "quench_ps": 14.1, "partly_crystallised": false, "density_g_cm3": 5.107, "optical_permittivity_zz": 4.269, "gap_ev": {"r2scan": 3.909, "hse06": 4.941, "dielectric_dependent_pbe0": 5.546, "dielectric_dependent_pbe0_with_vibrations": 5.34}, "cations": {"La": {"anions_around": 6.6, "median_bond_angstrom": 2.464}, "Sc": {"anions_around": 5.5, "median_bond_angstrom": 2.097}}, "largest_force_left_ev_angstrom": 0.024, "structure_from_learned_potential": {"lattice_angstrom": [[11.454, 0.0, 0.0], [0.0, 11.454, 0.0], [0.0, 0.0, 11.454]], "sites_fractional": [["O", 0.6187, 0.8623, 0.3635], ["La", 0.2669, 0.1098, 0.5185], ["La", 0.1715, 0.6149, 0.2178], ["O", 0.9759, 0.3735, 0.8279], ["La", 0.8377, 0.9246, 0.1165], ["O", 0.0472, 0.2544, 0.0569], ["Sc", 0.1877, 0.057, 0.82], ["La", 0.4276, 0.2457, 0.8141], ["O", 0.814, 0.8363, 0.7545], ["Sc", 0.6036, 0.7422, 0.1075], ["Sc", 0.6385, 0.9701, 0.4963], ["O", 0.6953, 0.1318, 0.5084], ["O", 0.4413, 0.842, 0.8595], ["O", 0.8734, 0.4707, 0.2466], ["O", 0.6487, 0.3222, 0.7596], ["La", 0.9333, 0.5092, 0.4392], ["O", 0.4929, 0.3262, 0.9873], ["O", 0.9311, 0.7575, 0.0486], ["La", 0.6603, 0.4437, 0.9299], ["O", 0.3115, 0.5487, 0.3514], ["O", 0.255, 0.1756, 0.9388], ["La", 0.5713, 0.4905, 0.6357], ["O", 0.7495, 0.7246, 0.2203], ["O", 0.0498, 0.1453, 0.7551], ["O", 0.7789, 0.6545, 0.4799], ["O", 0.306, 0.8086, 0.458], ["O", 0.6349, 0.4983, 0.2966], ["O", 0.0939, 0.4435, 0.3403], ["O", 0.1747, 0.8197, 0.1684], ["Sc", 0.0078, 0.2034, 0.4251], ["Sc", 0.2364, 0.4089, 0.4497], ["Sc", 0.0135, 0.3467, 0.2062], ["O", 0.9786, 0.6714, 0.3051], ["O", 0.4744, 0.0495, 0.4675], ["O", 0.5533, 0.5963, 0.0241], ["O", 0.0595, 0.0486, 0.4907], ["Sc", 0.0657, 0.312, 0.6826], ["O", 0.5105, 0.0833, 0.9046], ["La", 0.3893, 0.6463, 0.9084], ["Sc", 0.3126, 0.2019, 0.2618], ["O", 0.1185, 0.893, 0.7536], ["O", 0.6957, 0.6249, 0.7558], ["O", 0.237, 0.9498, 0.9602], ["Sc", 0.7532, 0.2444, 0.6273], ["La", 0.0966, 0.8085, 0.9607], ["O", 0.0067, 0.7887, 0.5146], ["Sc", 0.7177, 0.7534, 0.6267], ["Sc", 0.9966, 0.5216, 0.9127], ["La", 0.1171, 0.8841, 0.3603], ["O", 0.7951, 0.8897, 0.5273], ["Sc", 0.5514, 0.2201, 0.4385], ["Sc", 0.2745, 0.4913, 0.7088], ["O", 0.5093, 0.8876, 0.102], ["La", 0.4563, 0.4855, 0.195], ["O", 0.8888, 0.26, 0.3063], ["O", 0.9763, 0.6713, 0.8245], ["Sc", 0.8616, 0.795, 0.393], ["Sc", 0.6302, 0.6665, 0.3596], ["O", 0.8009, 0.1066, 0.7433], ["O", 0.3858, 0.0858, 0.1424], ["O", 0.3691, 0.473, 0.5603], ["O", 0.1471, 0.2704, 0.5238], ["Sc", 0.8086, 0.7074, 0.8793], ["La", 0.9058, 0.188, 0.9164], ["O", 0.3074, 0.5675, 0.0722], ["O", 0.8305, 0.5561, 0.981], ["La", 0.9428, 0.9766, 0.6483], ["O", 0.7508, 0.0738, 0.002], ["La", 0.3948, 0.8705, 0.6671], ["La", 0.152, 0.0791, 0.1065], ["Sc", 0.3682, 0.6448, 0.4893], ["La", 0.0992, 0.7011, 0.6659], ["La", 0.4283, 0.9027, 0.2942], ["La", 0.2182, 0.3742, 0.9878], ["O", 0.3016, 0.3434, 0.168], ["O", 0.4941, 0.6925, 0.249], ["O", 0.5934, 0.8853, 0.6484], ["O", 0.2605, 0.0307, 0.329], ["La", 0.669, 0.9676, 0.8375], ["O", 0.5879, 0.2467, 0.2751], ["O", 0.5389, 0.6641, 0.5189], ["Sc", 0.4066, 0.9694, 0.9878], ["O", 0.3658, 0.2687, 0.4159], ["O", 0.1832, 0.5599, 0.8557], ["O", 0.6408, 0.348, 0.5205], ["O", 0.4351, 0.4792, 0.7987], ["La", 0.5832, 0.1718, 0.0846], ["O", 0.0535, 0.5023, 0.0837], ["O", 0.7287, 0.324, 0.0829], ["O", 0.9164, 0.2977, 0.5679], ["O", 0.3241, 0.0637, 0.712], ["Sc", 0.8807, 0.6194, 0.1542], ["O", 0.928, 0.9248, 0.2938], ["O", 0.9999, 0.0015, 0.998], ["Sc", 0.7375, 0.3556, 0.2549], ["O", 0.2354, 0.3294, 0.7551], ["O", 0.7092, 0.8158, 0.9787], ["O", 0.1229, 0.4996, 0.5901], ["O", 0.1237, 0.2113, 0.2817], ["O", 0.3121, 0.6792, 0.6717]]}, "structure_after_r2scan": {"lattice_angstrom": [[11.451, -0.023, 0.08], [-0.023, 11.561, -0.077], [0.08, -0.077, 11.389]], "sites_fractional": [["O", 0.6214, 0.8655, 0.3563], ["La", 0.2643, 0.1131, 0.5194], ["La", 0.1734, 0.6145, 0.2181], ["O", 0.975, 0.3739, 0.832], ["La", 0.8367, 0.9202, 0.117], ["O", 0.0445, 0.2559, 0.0582], ["Sc", 0.1871, 0.0577, 0.8202], ["La", 0.428, 0.2477, 0.8166], ["O", 0.8126, 0.8347, 0.7534], ["Sc", 0.603, 0.7394, 0.1089], ["Sc", 0.6393, 0.9689, 0.4945], ["O", 0.6954, 0.1296, 0.5075], ["O", 0.4381, 0.8438, 0.8572], ["O", 0.8737, 0.4723, 0.2477], ["O", 0.6442, 0.3224, 0.759], ["La", 0.9354, 0.5101, 0.4421], ["O", 0.4944, 0.3301, 0.9913], ["O", 0.9336, 0.7559, 0.0469], ["La", 0.6632, 0.4439, 0.9289], ["O", 0.312, 0.5471, 0.3504], ["O", 0.2546, 0.1782, 0.939], ["La", 0.571, 0.4901, 0.6321], ["O", 0.7512, 0.72, 0.2193], ["O", 0.0492, 0.145, 0.7575], ["O", 0.7797, 0.6535, 0.4792], ["O", 0.3042, 0.8058, 0.4564], ["O", 0.6339, 0.4968, 0.2966], ["O", 0.0953, 0.4447, 0.3403], ["O", 0.1782, 0.8146, 0.1669], ["Sc", 0.0068, 0.2051, 0.4289], ["Sc", 0.2368, 0.4112, 0.4494], ["Sc", 0.0135, 0.3483, 0.2095], ["O", 0.981, 0.6716, 0.3048], ["O", 0.474, 0.0462, 0.4682], ["O", 0.5546, 0.5951, 0.0238], ["O", 0.0573, 0.0509, 0.4915], ["Sc", 0.0632, 0.3074, 0.6885], ["O", 0.5098, 0.0842, 0.9049], ["La", 0.3931, 0.6474, 0.9069], ["Sc", 0.3131, 0.2006, 0.2619], ["O", 0.1223, 0.8958, 0.7515], ["O", 0.6956, 0.6239, 0.754], ["O", 0.2355, 0.9546, 0.9614], ["Sc", 0.7509, 0.242, 0.6288], ["La", 0.1005, 0.809, 0.962], ["O", 0.007, 0.7923, 0.5139], ["Sc", 0.7143, 0.7532, 0.625], ["Sc", 0.9982, 0.5246, 0.9103], ["La", 0.1177, 0.885, 0.3581], ["O", 0.7937, 0.8874, 0.5265], ["Sc", 0.552, 0.2164, 0.4388], ["Sc", 0.2733, 0.4933, 0.7079], ["O", 0.5004, 0.8771, 0.0992], ["La", 0.4558, 0.4829, 0.1917], ["O", 0.8888, 0.2693, 0.3145], ["O", 0.9761, 0.6705, 0.8189], ["Sc", 0.8642, 0.7925, 0.3925], ["Sc", 0.6326, 0.6629, 0.3576], ["O", 0.7976, 0.1058, 0.746], ["O", 0.3904, 0.0855, 0.1428], ["O", 0.3713, 0.4751, 0.558], ["O", 0.1451, 0.2738, 0.5245], ["Sc", 0.8086, 0.7058, 0.8755], ["La", 0.9004, 0.1872, 0.9226], ["O", 0.3092, 0.5638, 0.0701], ["O", 0.8315, 0.5576, 0.9792], ["La", 0.9409, 0.9754, 0.6485], ["O", 0.7483, 0.0691, 0.0064], ["La", 0.3927, 0.873, 0.6648], ["La", 0.1487, 0.0861, 0.1052], ["Sc", 0.3711, 0.645, 0.4874], ["La", 0.1022, 0.7049, 0.6632], ["La", 0.4285, 0.9024, 0.2947], ["La", 0.2156, 0.3772, 0.9873], ["O", 0.2976, 0.34, 0.1688], ["O", 0.4949, 0.6891, 0.2533], ["O", 0.5923, 0.8853, 0.6477], ["O", 0.26, 0.032, 0.3293], ["La", 0.6661, 0.9633, 0.84], ["O", 0.5925, 0.2458, 0.2757], ["O", 0.5416, 0.6666, 0.5206], ["Sc", 0.4054, 0.9695, 0.9891], ["O", 0.3672, 0.2668, 0.4156], ["O", 0.1834, 0.5653, 0.8559], ["O", 0.6403, 0.3434, 0.5202], ["O", 0.4343, 0.4798, 0.7964], ["La", 0.5834, 0.1741, 0.084], ["O", 0.0522, 0.505, 0.0833], ["O", 0.7354, 0.3221, 0.0797], ["O", 0.9154, 0.2962, 0.5741], ["O", 0.3244, 0.0667, 0.7113], ["Sc", 0.8841, 0.6174, 0.1529], ["O", 0.9281, 0.9226, 0.2934], ["O", 0.9979, 0.0027, 0.0007], ["Sc", 0.7387, 0.3563, 0.2553], ["O", 0.2335, 0.3331, 0.7566], ["O", 0.7083, 0.8121, 0.9792], ["O", 0.1283, 0.5053, 0.5856], ["O", 0.1211, 0.2119, 0.2835], ["O", 0.3141, 0.6799, 0.6708]]}, "run_times": ["r²SCAN and HSE06 on the channel's crystal in our DFT code (8 atoms): 8 s on 16 vCPUs (Intel Xeon).", "melt, quench and vibrations of the glass with PET-MAD, 6 runs (100 atoms): 2,043 to 2,118 s each on 4 vCPUs (AMD EPYC).", "r²SCAN relaxation of the glass in our DFT code, 6 runs (100 atoms): 109 to 695 s each on 16 vCPUs (AMD EPYC, Intel Xeon).", "levels of the glass in our DFT code, once with HSE06 and twice with dielectric-dependent PBE0, 6 runs (100 atoms): 292 to 590 s each on 16 vCPUs (AMD EPYC, Intel Xeon).", "melt and quench of the insulator on the channel with PET-MAD, 10 runs (270 atoms): 639 to 3,447 s each on 16 vCPUs (AMD EPYC, Intel Xeon).", "r²SCAN relaxation of the stack in our DFT code, 10 runs (366 atoms): 250 to 533 s each on 16 vCPUs (AMD EPYC, Intel Xeon)."]}